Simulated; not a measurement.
{"formula": "Nb4Ir5Al", "space_group": "P4/mmm", "property": "Bader charges", "method": {"name": "r²SCAN, with Bader's analysis of the density", "program": "our DFT code", "known_error": "In our tests on over 100 crystals, our DFT code's and VASP's mean charges of an element differed by 0.01 e in the median, and by about 0.3 e at most, in perchlorates, where our DFT code's match a calculation with all the electrons."}, "notes": ["Sites are numbered by element in the order of the structure's list, and are given only where an element's atoms differ by 0.05 e or more.", "A Bader charge is not an oxidation state: in a salt it's usually smaller, and in an alloy it also counts how the atoms share the space.", "Our own script averages the atoms' charges, and gives any maximum of the density on a bond between two like atoms of a non-metal or metalloid to those atoms.", "Electrons between the atoms, as in an electride, count as an atom's unless the density has a maximum there.", "The values leave out spin–orbit coupling."], "values": {"mean_charges_e": {"Nb": 1.25, "Ir": -1.45, "Al": 2.26}, "charges_of_unlike_sites_e": {"Ir1": -1.24, "Ir2": -1.24, "Ir3": -1.78}, "mean_basin_volumes_Å3": {"Nb": 12.6, "Ir": 19.8, "Al": 4.2}}, "structure": {"cell": {"a": 2.88, "c": 18.527}, "sites": [["Nb", "2g", 0, 0, 0.1035], ["Nb", "2g", 0, 0, 0.3114], ["Ir", "1c", 0.5, 0.5, 0], ["Ir", "2h", 0.5, 0.5, 0.2069], ["Ir", "2h", 0.5, 0.5, 0.4146], ["Al", "1b", 0, 0, 0.5]], "relaxed_in": "r²SCAN", "starting_structure": "a calculated one from the Alexandria database"}, "ground_state": {"method": "r²SCAN", "program": "our DFT code", "energy_above_hull_meV_per_atom": 5, "magnetic_order": "none"}, "run_times": {"this_property": ["Our DFT code, r²SCAN single point with Bader charges (10 atoms, 576 k-points): 29 s on 4 vCPUs (AMD EPYC)."]}}